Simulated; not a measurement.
{"material": "amorphous Hf₃₀La₃₀Al₂₁Si₁₉ oxide", "family": "amorphous high-κ oxides", "design": {"base": "Al", "second": "Si", "second_percent": 19, "third": "Hf", "third_percent": 30, "fourth": "La", "fourth_percent": 30, "nitrogen": 0}, "nominal_atomic_percent": {"Al": 7.65, "Hf": 10.93, "La": 10.93, "O": 63.57, "Si": 6.92}, "method": "One cell of this glass, which learned potentials quenched from the melt and DFT then relaxed. One cell's values scatter about the glass's. Springs kept the hot anions from pairing. So fast a quench leaves more disorder than a real glass has, and the composition may really crystallise or unmix. VASP then calculated the cells in r²SCAN+rVV10 at one k-point, without spin. A cell counts as relaxed if no force is over 0.15 eV/Å. A learned potential proposes how the ions follow a strain or a field, and directions in which it slides are pinned. That can leave one cell's modulus a fifth too high. The moduli are Voigt's averages, an upper bound. Neighbours are counted within 1.32 times the cation's usual distance to its three nearest anions, and their means are over the cations. The mean bond length averages each kind of bond's median. The formation energy is from the elements' crystals and molecules, whose runs had their own cutoff and k-meshes, with no correction. The electrons' responses are plain r²SCAN's. The spectrum is of independent electrons on a finer mesh, with the empty bands raised by HSE06's shift. Tauc's line is fitted where α is 30,000 to 200,000 per cm, and no gap is given where it ends well below the cells' lowest transitions. The index is at 633 nm, from ε∞ in a finite field, with that spectrum's dispersion.", "check_against_measurements": {"summary": "Against measurements on dense films and bulk glasses of oxides and oxynitrides, this method's mean error, and its root-mean-square error in a change, were: density 1% low and 5% (45 cases); Young's modulus 18% low and 21% (29 cases); index 1% high and 3% (34 cases); dielectric constant κ 3% low and 37% (76 cases); Tauc gap 13% low and 23% (31 cases, and 1 with no value). Over amorphous materials of all sorts, they were 1% high and 2% for 50 bond lengths, and 1% high and 13% for 53 coordination numbers. No formation energy or thermal conductivity was compared.", "properties": {"density": {"bar": "met", "least_change_taken_as_resolved": "12%"}, "Young's modulus": {"bar": "missed, with an error in a change of 21% (23% among films), against a bar of 11% and 64% for predicting no change", "least_change_taken_as_resolved": "26%"}, "refractive index": {"bar": "missed, with an error in a change of 4.1% among films, against a bar of 3.5% and 19% for predicting no change", "least_change_taken_as_resolved": "7%"}, "dielectric constant κ": {"bar": "missed, with an error in a change of 37% (45% among films), against a bar of 15% and 90% for predicting no change", "least_change_taken_as_resolved": "57%"}, "Tauc gap": {"bar": "missed, with an error in a change of 23%, against a bar of 9% and 39% for predicting no change", "least_change_taken_as_resolved": "26%"}, "mean bond length": {"bar": "missed, with an error in a change of 2.7% among films, against a bar of 2% and 22% for predicting no change", "least_change_taken_as_resolved": "4%"}, "mean coordination number": {"bar": "missed, with an error in a change of 13% (15% among films), against a bar of 10% and 69% for predicting no change", "least_change_taken_as_resolved": "17%"}}}, "known_limit": "In the comparison with measurements, five of nine films with much La or Zr had a calculated κ of 1.6 to 1.8 times the measured one, though two of LaLuO₃ had a third too little. So a rise in κ that comes from adding either may not be real.", "atoms_in_the_cell": {"Al": 7, "Hf": 11, "La": 11, "O": 63, "Si": 7}, "density_g_per_cm3": 6.079, "youngs_modulus_gpa": 122.665, "mean_coordination": 5.722, "mean_bond_length_angstrom": 2.133, "formation_energy_ev_per_atom": -3.553, "static_dielectric_constant": 14.715, "refractive_index": 1.898, "tauc_gap_ev": 5.925, "bulk_modulus_gpa": 103.65, "shear_modulus_gpa": 47.079, "electronic_dielectric_constant": 3.52, "hse06_gap_between_levels_at_gamma_ev": 5.465, "failures": [], "structure_from_the_learned_potential": {"cubic_cell_side_angstrom": 11.05, "positions_angstrom": {"Al": [[1.78, 7.449, 9.309], [0.789, 10.312, 8.608], [7.733, 8.683, 4.224], [8.396, 4.709, 1.004], [3.504, 10.225, 5.363], [8.483, 4.91, 6.224], [2.738, 7.233, 6.383]], "Hf": [[10.528, 0.074, 0.866], [2.964, 4.607, 8.733], [9.144, 7.626, 1.148], [10.111, 7.342, 7.098], [4.93, 4.054, 5.434], [4.146, 9.583, 8.679], [9.007, 10.385, 6.555], [6.323, 0.56, 4.505], [2.438, 1.286, 10.764], [7.868, 1.747, 1.205], [1.635, 6.295, 1.153]], "La": [[9.505, 2.291, 4.369], [10.714, 4.788, 9.423], [6.807, 4.978, 8.93], [1.275, 4.572, 5.45], [0.092, 8.453, 3.948], [4.817, 1.734, 7.971], [4.763, 4.117, 0.99], [7.976, 10.24, 9.892], [4.33, 7.095, 3.596], [2.497, 1.693, 3.315], [5.198, 10.424, 1.612]], "O": [[8.975, 3.187, 6.657], [2.954, 6.735, 8.074], [1.206, 4.492, 7.698], [8.971, 8.442, 2.943], [2.332, 8.075, 2.493], [5.736, 6.152, 10.822], [4.719, 4.01, 9.646], [6.743, 9.906, 3.354], [5.228, 7.988, 1.687], [10.941, 6.941, 1.987], [2.275, 2.908, 9.699], [7.355, 8.238, 0.208], [2.141, 9.13, 8.69], [0.123, 7.065, 8.785], [9.241, 8.594, 5.473], [6.695, 1.634, 2.887], [2.872, 10.462, 1.097], [10.542, 0.014, 5.429], [0.799, 0.027, 10.239], [3.427, 8.499, 5.352], [3.623, 2.024, 1.203], [9.482, 3.401, 1.569], [3.797, 0.319, 9.649], [0.828, 2.175, 5.401], [9.072, 5.867, 10.961], [8.037, 8.771, 7.849], [3.372, 5.851, 5.426], [5.526, 2.131, 5.602], [8.12, 0.772, 5.342], [3.859, 3.766, 7.107], [8.202, 4.543, 4.419], [3.994, 10.72, 6.941], [9.128, 0.975, 10.843], [1.228, 0.541, 7.504], [1.93, 10.901, 4.98], [4.982, 8.797, 10.367], [0.635, 4.511, 0.752], [1.685, 8.179, 0.086], [3.357, 3.408, 4.268], [9.396, 0.87, 2.378], [7.886, 5.893, 2.197], [6.598, 4.881, 6.49], [10.472, 9.533, 7.8], [6.152, 10.448, 8.288], [5.296, 8.169, 7.593], [9.749, 9.324, 0.255], [9.048, 3.299, 9.255], [6.884, 2.574, 8.277], [8.858, 0.806, 7.996], [0.482, 3.431, 3.21], [10.093, 5.739, 5.755], [7.108, 3.59, 0.609], [6.86, 9.656, 5.813], [8.777, 5.899, 7.816], [5.72, 4.964, 3.565], [3.204, 5.55, 2.031], [6.948, 7.084, 4.334], [6.624, 0.5, 0.292], [0.974, 7.415, 6.046], [0.629, 9.905, 2.09], [4.347, 11.01, 4.004], [2.098, 5.879, 10.245], [0.732, 1.865, 1.143]], "Si": [[8.479, 2.401, 8.034], [0.089, 3.317, 1.66], [6.529, 9.137, 7.328], [0.895, 0.662, 5.958], [5.811, 7.686, 0.205], [1.923, 9.197, 1.365], [7.237, 5.612, 3.68]]}}, "structure_relaxed_by_dft": {"cubic_cell_side_angstrom": 11.009, "positions_angstrom": {"Al": [[1.776, 7.428, 9.294], [0.764, 10.277, 8.587], [7.701, 8.654, 4.205], [8.368, 4.697, 0.995], [3.486, 10.196, 5.329], [8.457, 4.888, 6.207], [2.739, 7.213, 6.369]], "Hf": [[10.487, 0.069, 0.864], [2.974, 4.602, 8.709], [9.119, 7.59, 1.142], [10.056, 7.317, 7.1], [4.905, 4.048, 5.408], [4.113, 9.56, 8.633], [8.953, 10.345, 6.525], [6.294, 0.568, 4.474], [2.421, 1.291, 10.726], [7.846, 1.747, 1.164], [1.645, 6.282, 1.158]], "La": [[9.457, 2.286, 4.348], [10.704, 4.747, 9.402], [6.828, 4.924, 8.95], [1.271, 4.557, 5.434], [0.087, 8.408, 3.961], [4.802, 1.744, 7.937], [4.737, 4.088, 1.002], [7.964, 10.165, 9.839], [4.331, 7.081, 3.588], [2.464, 1.676, 3.3], [5.178, 10.424, 1.588]], "O": [[8.97, 3.17, 6.642], [2.949, 6.72, 8.059], [1.217, 4.48, 7.677], [8.936, 8.42, 2.927], [2.325, 8.042, 2.497], [5.705, 6.129, 10.78], [4.709, 3.961, 9.605], [6.718, 9.875, 3.323], [5.185, 7.982, 1.674], [10.902, 6.913, 1.983], [2.241, 2.928, 9.689], [7.329, 8.211, 0.213], [2.117, 9.1, 8.652], [0.121, 7.036, 8.782], [9.202, 8.552, 5.453], [6.687, 1.639, 2.857], [2.854, 10.44, 1.108], [10.483, 11.003, 5.397], [0.799, 0.032, 10.209], [3.406, 8.473, 5.321], [3.626, 2.003, 1.206], [9.441, 3.386, 1.561], [3.778, 0.329, 9.609], [0.808, 2.165, 5.371], [9.027, 5.847, 10.897], [7.992, 8.687, 7.808], [3.379, 5.829, 5.416], [5.491, 2.125, 5.57], [8.067, 0.784, 5.35], [3.831, 3.753, 7.074], [8.184, 4.509, 4.397], [3.974, 10.703, 6.901], [9.104, 0.958, 10.782], [1.195, 0.545, 7.483], [1.907, 10.852, 4.954], [4.964, 8.769, 10.303], [0.635, 4.508, 0.753], [1.681, 8.162, 0.087], [3.348, 3.394, 4.228], [9.357, 0.87, 2.367], [7.868, 5.878, 2.185], [6.581, 4.853, 6.465], [10.404, 9.489, 7.797], [6.141, 10.405, 8.227], [5.235, 8.136, 7.526], [9.733, 9.279, 0.238], [9.021, 3.276, 9.249], [6.879, 2.536, 8.246], [8.871, 0.789, 7.981], [0.469, 3.44, 3.214], [10.053, 5.728, 5.725], [7.08, 3.593, 0.572], [6.841, 9.608, 5.766], [8.753, 5.862, 7.797], [5.707, 4.936, 3.537], [3.2, 5.523, 2.051], [6.922, 7.052, 4.327], [6.601, 0.504, 0.249], [0.976, 7.385, 6.035], [0.621, 9.88, 2.11], [4.323, 10.976, 3.971], [2.114, 5.862, 10.22], [0.733, 1.864, 1.154]], "Si": [[8.476, 2.375, 8.015], [0.086, 3.316, 1.663], [6.492, 9.078, 7.278], [0.871, 0.653, 5.932], [5.78, 7.667, 0.199], [1.911, 9.169, 1.378], [7.22, 5.587, 3.665]]}}, "run_times": ["melt and quench on the learned potential PET-MAD-S 1.6 (with VASP's single points, to correct its pressure), 6 runs (99 to 104 atoms): 7,572 to 10,448 s each on 4 vCPUs (AMD EPYC).", "r²SCAN+rVV10 relaxation in VASP, 6 runs (99 to 104 atoms): 386 to 791 s each on 16 vCPUs (AMD EPYC).", "r²SCAN response to a field in VASP, 4 runs (99 to 104 atoms): 2,423 to 3,012 s each on 16 vCPUs (AMD EPYC).", "r²SCAN+rVV10 force constants in VASP, 4 runs (99 to 104 atoms): 949 to 1,800 s each on 16 vCPUs (AMD EPYC, Intel Xeon).", "r²SCAN+rVV10 elastic constants in VASP, 6 runs (99 to 104 atoms): 1,195 to 4,028 s each on 16 vCPUs (AMD EPYC).", "HSE06 levels in VASP, 4 runs (99 to 104 atoms): 286 to 540 s each on 16 vCPUs (AMD EPYC).", "r²SCAN optical spectrum in VASP, 4 runs (99 to 104 atoms): 640 to 1,458 s each on 16 vCPUs (AMD EPYC, Intel Xeon)."]}